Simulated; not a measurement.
{"formula": "Rb4AgPu3O12", "space_group": "Im-3m", "property": "band gap", "method": {"name": "HSE06, without phonons or spin–orbit coupling", "program": "dft", "known_error": "We have no test on such magnets, and in our tests on four magnetic dioxides of actinides HSE06 missed the measured gap by 0.3 eV on average."}, "notes": ["Spin–orbit coupling, which is left out, splits a partly filled f shell, and may change this gap markedly.", "The remaining notes are on the crystal's structure and ground state.", "A partly filled 5f shell has several states in r²SCAN, and a calculation can end in one that is up to 0.1 eV per atom above the lowest, with another gap and another ranking of the magnetic orders.", "r²SCAN puts the filled 5f levels of plutonium too high and the empty ones too low, so the real gap may be much wider than r²SCAN's, as it was by 1.5 to 2 eV in our tests of three dioxides.", "r²SCAN can choose the wrong magnetic order, or give one to a crystal that really has none."], "caution": "Some of these results are doubtful; see the notes after them.", "structure": {"cell": {"a": 8.637}, "sites": [["Rb", "8c", 0.25, 0.25, 0.25], ["Ag", "2a", 0, 0, 0], ["Pu", "6b", 0, 0.5, 0.5], ["O", "12d", 0.25, 0, 0.5], ["O", "12e", 0.2847, 0, 0]], "relaxed_in": "r²SCAN", "starting_structure": "a calculated one from the Alexandria database"}, "values": {"band_gap_eV": 2.13, "gap_type": null, "least_direct_gap_eV": null, "band_gap_with_spin_orbit_eV": null}, "ground_state": {"method": "r²SCAN", "program": "dft", "energy_above_hull_meV_per_atom": 0, "band_gap_eV": 0.62, "band_gap_with_spin_orbit_eV": 0.73, "magnetic_order": "antiferromagnetic"}, "notes_on_the_results": {"notes": ["Whether the gap is direct is left open, since the calculated cell, of 40 atoms, is nearly 8 copies of a smaller one, whose bands it folds together.", "The moments change markedly in HSE06: one on Pu is 1.19 μB and has turned over, against 1.09 μB in r²SCAN.", "HSE06 with spin–orbit coupling isn't set up here for magnets. The change that the coupling makes in r²SCAN would leave a gap of 2.24 eV, but what it does to this partly filled shell there needn't hold in HSE06.", "The remaining notes are on the crystal's structure and ground state.", "The ground state's moments on plutonium are the spins alone, without the orbital moments that spin–orbit coupling brings. The real moments on plutonium, and their order, may be quite different, or they may vanish.", "In its magnetic order, a distortion strains the crystal by up to 0.3% and shifts atoms by up to 0.08 Å, which is averaged out in the structure that is given.", "The ground state's band edges weren't searched for again with spin–orbit coupling, so its gap with that may be too wide."]}, "run_times": {"this_property": ["HSE06 single point with band energies, 2 runs (40 atoms, 16 k-points, bands at 3 k-points, spin-polarised): 18 to 24 min each on 32 vCPUs (Intel Xeon).", "PBEsol+U single point, 2 runs (40 atoms, 4 k-points, spin-polarised): 77 to 89 s each on 4 vCPUs (Intel Xeon).", "PBEsol+U search for the lowest filling of the orbitals (40 atoms, 4 k-points, spin-polarised, light settings): 11 min on 4 vCPUs (Intel Xeon).", "Together these used 23 vCPU-hours."]}}